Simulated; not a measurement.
{"formula": "RbNa(SH)2", "space_group": "I4/m", "property": "electric field gradients and quadrupole couplings", "method": {"name": "r²SCAN", "program": "dft", "known_error": "In our tests on 74 crystals, 83 quadrupole couplings of various elements lay typically 10% from the measured ones, and within 25% four times in five, though small ones can be far off."}, "notes": ["The gradients are for atoms at rest. Vzz is the tensor's principal value of largest size. A coupling is the size of eQVzz/h, for the isotope's tabulated quadrupole moment Q (Stone, IAEA, INDC(NDS)-0833, 2021).", "Our tests had no ²H.", "The remaining notes are on the crystal's structure and ground state.", "The gap in r²SCAN is typically 20 to 30% too narrow, by our tests."], "values": {"sites": {"Rb": {"Vzz_1e21_V_per_m2": 1.28, "asymmetry": 0.0, "isotope": "87Rb", "quadrupole_coupling_size_MHz": 4.14, "highest_NQR_line_MHz": 2.07}, "Na": {"Vzz_1e21_V_per_m2": -0.6, "asymmetry": 0.0, "Vzz_axis": "along c", "isotope": "23Na", "quadrupole_coupling_size_MHz": 1.5, "highest_NQR_line_MHz": 0.751}, "H": {"Vzz_1e21_V_per_m2": 2.11, "asymmetry": 0.01, "isotope": "2H", "quadrupole_coupling_size_MHz": 0.146, "highest_NQR_line_MHz": 0.11}, "S": {"Vzz_1e21_V_per_m2": 17.3, "asymmetry": 0.05, "isotope": "33S", "quadrupole_coupling_size_MHz": 29.1, "highest_NQR_line_MHz": 14.6}}}, "structure": {"cell": {"a": 7.846, "c": 8.244}, "sites": [["Rb", "4e", 0, 0, 0.2345], ["Na", "4d", 0, 0.5, 0.25], ["H", "8h", 0.2679, 0.3269, 0], ["S", "8h", 0.1684, 0.665, 0]], "relaxed_in": "r²SCAN", "starting_structure": "a calculated one, made by putting other elements into a structure from the Materials Project or the Crystallography Open Database and relaxing it with the learned potential PET-OMat"}, "ground_state": {"method": "r²SCAN", "program": "dft", "energy_above_hull_meV_per_atom": 11, "magnetic_order": "none"}, "run_times": {"this_property": ["r²SCAN single point with electric field gradients (12 atoms, 192 k-points): 8 s on 4 vCPUs (Intel Xeon)."]}}